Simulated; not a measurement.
{"formula": "Na3LiPu2O6", "space_group": "C2/m", "property": "relaxed structure and formation energy", "method": {"name": "r²SCAN", "program": "dft", "known_error": "On compounds of Pa to Cm in our tests, with or without rVV10, it missed over 50 measured formation enthalpies by 0.07 to 0.08 eV per atom and 147 volumes by 2.2% on average."}, "notes": ["A learned potential took the relaxation's first steps, and DFT finished it. No distortion of lower symmetry was looked for, except any that an order of spins or orbitals brings, so the crystal may be unstable against one.", "The values with spin–orbit coupling rest on a further run, with no atom moved and the spins started along c. All the others leave it out. With Pa to Cm we haven't tested the coupling's effect on the formation energy against measurement, and it can differ much between functionals and between programs.", "The hull is built from a list of measured and predicted phases of these elements, in the same method. Most of those were relaxed by a learned potential and then loosely by DFT, which in a few left the potential's cell as it was.", "In our tests the cohesive energies of Th to Cm missed by up to 1 eV per atom.", "The density takes Pu's mass number as 244.", "A label such as Na1 counts that element's sites, in the structure's order.", "The formation energy is relative to bcc Na, bcc Li, distorted δ-Pu (not its usual form, antiferromagnetic in r²SCAN, unlike the real metal) and O₂ molecules.", "Our list of phases has no other structure of this formula, so none was compared.", "A partly filled 5f shell has several states in r²SCAN, and a calculation can end in one that is up to 0.1 eV per atom above the lowest, with another gap and another ranking of the magnetic orders.", "The moments on plutonium are the spins alone, without the orbital moment, which opposes the spin and is usually as large or larger. The real moments on plutonium, and their order, may be quite different, or they may vanish.", "Plutonium has no stable isotope, so this crystal is radioactive.", "Its gap is called direct or indirect in the zone of the magnetic cell, which is twice as large as the crystal's primitive cell and folds its bands. r²SCAN puts the filled 5f levels of plutonium too high and the empty ones too low, so the real gap may be much wider than r²SCAN's, as it was by 1.5 to 2 eV in our tests of three dioxides.", "With spin–orbit coupling a gap in r²SCAN is usually too narrow, so it needn't be nearer the real one than the gap without.", "r²SCAN can choose the wrong magnetic order, or give one to a crystal that really has none."], "values": {"formation_energy_eV_per_atom": -2.609, "energy_above_hull_meV_per_atom": 35, "cohesive_energy_eV_per_atom": 4.97, "band_gap_eV": 1.15, "gap_is_direct": false, "least_direct_gap_eV": 1.18, "density_g_per_cm3": 6.79, "volume_Å3_per_atom": 13.46, "magnetic_order": "antiferromagnetic", "kind_of_order_is_decided_in_this_method": true, "net_moment_μB_per_formula_unit": 0.0, "formation_energy_with_spin_orbit_eV_per_atom": -2.631, "band_gap_with_spin_orbit_eV": 0.92, "dimensions_of_bonding": 3, "is_polar": false, "nearest_neighbours_Å": {"Pu–O": 2.21, "Li–O": 2.34, "Na–O": 2.39}, "neighbours": {"Na1": "6 O (2 at 2.39 and 4 at 2.54 Å) [NaO₆ octahedron, angles 84 to 96°]", "Na2": "6 O (2 at 2.45, 2 at 2.50 and 2 at 2.51 Å) [NaO₆ octahedron, angles 81 to 100°]", "Li": "6 O (2 at 2.34 and 4 at 2.38 Å) [LiO₆ octahedron, angles 82 to 98°]", "Pu": "6 O (2 at 2.21 and 4 at 2.25 Å) [PuO₆ octahedron, angles 82 to 95°]", "O1": "2 Pu at 2.25 Å, 1 Li at 2.34 Å and 3 Na (1 at 2.39 and 2 at 2.45 Å)", "O2": "2 Pu at 2.21 and 2.25 Å, 1 Li at 2.38 Å and 3 Na (1 at 2.50, 1 at 2.51 and 1 at 2.54 Å)"}, "shortest_distances_of_other_pairs_Å": {"Na–Na": 3.15, "Na–Li": 3.28, "Na–Pu": 3.34, "Li–Pu": 3.36, "Pu–Pu": 3.37}, "lowest_mixture_of_other_formulas": [{"formula": "Na2PuO3", "space_group": "C2/c", "share_of_atoms": 0.75, "formation_energy_eV_per_atom": -2.598, "structure_is_by_analogy": true}, {"formula": "Li2O", "space_group": "Fm-3m", "share_of_atoms": 0.125, "formation_energy_eV_per_atom": -1.982, "structure_is_from": "the Materials Project"}, {"formula": "PuO2", "space_group": "Fm-3m", "share_of_atoms": 0.125, "formation_energy_eV_per_atom": -3.581, "structure_is_from": "the Materials Project"}], "energy_above_that_mixture_meV_per_atom": 35}, "structure": {"cell": {"a": 5.804, "b": 10.215, "c": 5.764, "beta": 109.09}, "sites": [["Na", "2a", 0, 0, 0], ["Na", "4g", 0, 0.3457, 0], ["Li", "2d", 0, 0.5, 0.5], ["Pu", "4h", 0, 0.1657, 0.5], ["O", "4i", 0.2237, 0, 0.7182], ["O", "8j", 0.248, 0.3242, 0.7167]], "relaxed_in": "r²SCAN", "before_relaxation": {"source": "a calculated one from the Alexandria database", "space_group": "C2/m", "cell": {"a": 5.852, "b": 10.131, "c": 5.854, "beta": 109.34}, "sites": [["Na", "2a", 0, 0, 0], ["Na", "4g", 0, 0.3442, 0], ["Li", "2d", 0, 0.5, 0.5], ["Pu", "4h", 0, 0.1671, 0.5], ["O", "4i", 0.2211, 0, 0.7156], ["O", "8j", 0.2471, 0.3243, 0.7134]]}}, "notes_on_the_results": {"notes": ["Through its 6 O, each Na shares edges with 6 Na, 2 Li and 4 Pu, and corners with 2 Li and 4 Pu. Through its 6 O, Li shares edges with 6 Na and 6 Pu, and corners with 6 Na. Through its 6 O, Pu shares edges with 6 Na, 3 Li and 3 Pu, and corners with 6 Na.", "A run with spin–orbit coupling can settle in several states, so it was started both afresh and from the saved density of a run without the coupling. The start from the density gives the values with the coupling, since it ended 39 meV per Pu atom below the fresh start, which had a gap of 0.73 eV. These starts can't rule out a still lower state. Each run that read the density was on the DFT code, and its time includes a repeat of the run that saved it."]}, "run_times": {"relaxation_and_ground_state": ["The learned potential PET-OMat, first guess at the structure, which DFT may not use (12 atoms): 8 s on 4 vCPUs (AMD EPYC).", "r²SCAN single point, 5 runs (12 atoms, spin-polarised): from 46 s (63 k-points) to 98 s (80 k-points, light settings) on 4 vCPUs (Intel Xeon), summing to 6.4 min.", "r²SCAN single point, 14 runs (spin-polarised): from 11 s (24 atoms, 40 k-points, light settings) to 94 s (24 atoms, 144 k-points) on 16 vCPUs, summing to 8.9 min.", "r²SCAN relaxation, 2 runs (spin-polarised): 1.8 min (12 atoms, 5×5×5 k-mesh, 8 steps) and 3.0 min (24 atoms, 32 k-points, 7 steps) on 16 vCPUs (Intel Xeon).", "r²SCAN single point with band energies, 3 runs (24 atoms, spin-polarised): from 35 s (18 k-points, bands at 13 k-points) to 2.0 min (144 k-points, bands at 58 k-points) on 16 vCPUs (Intel Xeon), summing to 4.4 min.", "r²SCAN+SOC single point with band energies, 2 runs (24 atoms, 18 k-points): 5.0 min (bands at 13 k-points) and 31 min (with a search for the band edges over many further k-points) on 16 vCPUs (Intel Xeon).", "r²SCAN+SOC single point with band energies, 2 runs (24 atoms, 18 k-points): 15 min (bands at 13 k-points) and 51 min (with a search for the band edges over many further k-points) on 4 vCPUs (Intel Xeon).", "Together these used 19 vCPU-hours."]}}